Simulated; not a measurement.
{"material": "amorphous Si₈₇Al₇Ca₆ oxynitride with 76% N", "family": "silicate glasses and oxynitrides", "design": {"base": "Si", "second": "Al", "second_percent": 7, "third": "Ca", "third_percent": 6, "fourth": null, "fourth_percent": 0, "nitrogen": 76}, "nominal_atomic_percent": {"Al": 2.94, "Ca": 2.52, "N": 44.07, "O": 13.92, "Si": 36.55}, "method": "One cell of this glass, which learned potentials quenched from the melt and DFT then relaxed. One cell's values scatter about the glass's. Springs kept the hot anions from pairing. So fast a quench leaves more disorder than a real glass has, and the composition may really crystallise or unmix. VASP then calculated the cells in r²SCAN+rVV10 at one k-point, without spin. A cell counts as relaxed if no force is over 0.15 eV/Å. A learned potential proposes how the ions follow a strain or a field, and directions in which it slides are pinned. That can leave one cell's modulus a fifth too high. The moduli are Voigt's averages, an upper bound. Neighbours are counted within 1.32 times the cation's usual distance to its three nearest anions, and their means are over the cations. The mean bond length averages each kind of bond's median. The formation energy is from the elements' crystals and molecules, whose runs had their own cutoff and k-meshes, with no correction. The electrons' responses are plain r²SCAN's. The spectrum is of independent electrons on a finer mesh, with the empty bands raised by HSE06's shift. Tauc's line is fitted where α is 30,000 to 200,000 per cm, and no gap is given where it ends well below the cells' lowest transitions. The index is at 633 nm, from ε∞ in a finite field, with that spectrum's dispersion.", "check_against_measurements": {"summary": "Against measurements on dense films and bulk glasses of oxides and oxynitrides, this method's mean error, and its root-mean-square error in a change, were: density 1% low and 5% (45 cases); Young's modulus 18% low and 21% (29 cases); index 1% high and 3% (34 cases); dielectric constant κ 3% low and 37% (76 cases); Tauc gap 13% low and 23% (31 cases, and 1 with no value). Over amorphous materials of all sorts, they were 1% high and 2% for 50 bond lengths, and 1% high and 13% for 53 coordination numbers. No formation energy or thermal conductivity was compared.", "properties": {"density": {"bar": "met", "least_change_taken_as_resolved": "12%"}, "Young's modulus": {"bar": "missed, with an error in a change of 21% (23% among films), against a bar of 11% and 64% for predicting no change", "least_change_taken_as_resolved": "26%"}, "refractive index": {"bar": "missed, with an error in a change of 4.1% among films, against a bar of 3.5% and 19% for predicting no change", "least_change_taken_as_resolved": "7%"}, "dielectric constant κ": {"bar": "missed, with an error in a change of 37% (45% among films), against a bar of 15% and 90% for predicting no change", "least_change_taken_as_resolved": "45%"}, "Tauc gap": {"bar": "missed, with an error in a change of 23%, against a bar of 9% and 39% for predicting no change", "least_change_taken_as_resolved": "26%"}, "mean bond length": {"bar": "missed, with an error in a change of 2.7% among films, against a bar of 2% and 22% for predicting no change", "least_change_taken_as_resolved": "4%"}, "mean coordination number": {"bar": "missed, with an error in a change of 13% (15% among films), against a bar of 10% and 69% for predicting no change", "least_change_taken_as_resolved": "17%"}}}, "atoms_in_the_cell": {"Al": 3, "Ca": 2, "N": 43, "O": 14, "Si": 36}, "density_g_per_cm3": 2.966, "youngs_modulus_gpa": 215.275, "mean_coordination": 4.098, "mean_bond_length_angstrom": 1.793, "formation_energy_ev_per_atom": -1.517, "bulk_modulus_gpa": 139.208, "shear_modulus_gpa": 86.646, "failures": [], "structure_from_the_learned_potential": {"cubic_cell_side_angstrom": 10.387, "positions_angstrom": {"Al": [[7.748, 3.944, 2.888], [5.02, 2.244, 5.99], [1.618, 0.419, 6.765]], "Ca": [[8.781, 7.982, 0.982], [2.543, 8.589, 9.238]], "N": [[8.998, 6.803, 3.153], [6.737, 5.295, 3.759], [0.975, 2.506, 4.931], [4.786, 8.388, 5.618], [9.094, 1.401, 5.085], [2.173, 0.027, 1.239], [6.952, 8.012, 10.128], [2.002, 6.026, 9.089], [7.474, 1.915, 2.923], [0.593, 5.404, 1.369], [0.677, 7.994, 2.71], [9.719, 3.884, 6.623], [3.787, 6.051, 4.255], [7.342, 7.954, 5.052], [4.719, 9.377, 0.66], [3.902, 2.768, 4.495], [10.034, 4.681, 9.224], [3.178, 1.672, 6.69], [6.495, 0.255, 9.033], [5.851, 5.379, 10.042], [3.425, 8.656, 3.073], [0.741, 5.535, 4.442], [0.376, 6.488, 7.066], [1.021, 9.194, 7.501], [8.71, 9.585, 2.999], [8.53, 6.076, 5.83], [5.073, 6.688, 1.968], [3.909, 1.2, 9.564], [2.399, 4.475, 6.3], [6.526, 6.797, 7.469], [7.877, 0.695, 0.847], [10.301, 7.663, 9.577], [8.925, 2.091, 8.767], [0.417, 2.473, 0.408], [4.776, 8.156, 8.668], [8.303, 4.187, 1.015], [6.273, 2.628, 10.374], [0.04, 1.158, 2.683], [4.957, 4.129, 2.275], [4.819, 1.378, 1.932], [2.252, 7.459, 5.562], [1.338, 1.431, 8.343], [8.594, 8.697, 7.51]], "O": [[5.47, 2.445, 7.697], [9.133, 3.874, 3.947], [3.232, 5.064, 0.709], [7.559, 4.289, 8.561], [2.489, 2.555, 2.188], [3.166, 3.657, 8.676], [4.021, 6.099, 7.331], [1.297, 10.359, 5.058], [6.627, 2.649, 5.376], [10.088, 8.373, 5.194], [6.428, 0.207, 5.078], [2.362, 7.579, 0.863], [9.645, 10.318, 9.492], [5.965, 8.981, 3.09]], "Si": [[3.848, 0.467, 0.797], [4.858, 8.372, 2.085], [0.315, 6.242, 8.749], [0.231, 6.229, 2.915], [2.918, 2.065, 8.394], [10.047, 5.463, 5.928], [7.416, 1.463, 4.666], [6.152, 9.03, 4.704], [9.986, 4.172, 0.506], [2.052, 8.737, 2.059], [4.79, 5.322, 0.987], [2.524, 2.886, 5.531], [8.771, 0.693, 2.328], [0.065, 1.586, 9.361], [9.026, 3.724, 8.166], [0.829, 7.989, 6.291], [4.035, 2.736, 2.782], [9.632, 8.407, 3.655], [9.902, 8.87, 8.448], [6.492, 1.652, 1.452], [2.893, 5.057, 7.88], [3.554, 7.802, 4.567], [1.3, 1.587, 1.634], [0.293, 1.02, 4.377], [8.074, 0.755, 9.531], [5.532, 1.705, 9.095], [9.731, 3.018, 5.186], [6.209, 6.862, 9.166], [4.98, 7.43, 7.108], [5.132, 5.533, 3.326], [1.987, 6.011, 0.439], [7.802, 6.446, 4.359], [7.067, 4.136, 10.113], [2.329, 5.755, 5.133], [7.888, 7.483, 6.649], [5.809, 9.155, 9.675]]}}, "structure_relaxed_by_dft": {"cubic_cell_side_angstrom": 10.381, "positions_angstrom": {"Al": [[7.754, 3.944, 2.876], [5.019, 2.26, 5.987], [1.638, 0.42, 6.77]], "Ca": [[8.763, 7.969, 0.983], [2.537, 8.597, 9.25]], "N": [[8.991, 6.793, 3.16], [6.736, 5.275, 3.763], [0.979, 2.51, 4.921], [4.786, 8.399, 5.616], [9.096, 1.402, 5.08], [2.165, 0.026, 1.234], [6.933, 7.994, 10.12], [2.004, 6.03, 9.086], [7.476, 1.921, 2.92], [0.589, 5.403, 1.365], [0.66, 7.99, 2.691], [9.715, 3.882, 6.617], [3.799, 6.052, 4.267], [7.336, 7.943, 5.042], [4.708, 9.362, 0.661], [3.902, 2.759, 4.489], [10.032, 4.68, 9.214], [3.177, 1.677, 6.692], [6.483, 0.253, 9.032], [5.828, 5.366, 10.026], [3.414, 8.644, 3.063], [0.748, 5.531, 4.438], [0.388, 6.493, 7.057], [1.019, 9.192, 7.501], [8.685, 9.57, 2.987], [8.532, 6.075, 5.836], [5.069, 6.672, 1.969], [3.907, 1.198, 9.566], [2.403, 4.471, 6.301], [6.517, 6.8, 7.46], [7.881, 0.698, 0.838], [10.289, 7.66, 9.576], [8.92, 2.084, 8.751], [0.404, 2.473, 0.409], [4.758, 8.168, 8.654], [8.294, 4.199, 1.009], [6.274, 2.625, 10.368], [0.046, 1.14, 2.683], [4.947, 4.119, 2.275], [4.821, 1.377, 1.931], [2.249, 7.46, 5.55], [1.346, 1.419, 8.351], [8.592, 8.693, 7.51]], "O": [[5.453, 2.449, 7.695], [9.131, 3.884, 3.943], [3.223, 5.052, 0.712], [7.559, 4.297, 8.556], [2.483, 2.546, 2.188], [3.154, 3.658, 8.684], [4.016, 6.102, 7.333], [1.326, 10.361, 5.062], [6.631, 2.653, 5.388], [10.082, 8.386, 5.186], [6.439, 0.206, 5.066], [2.365, 7.568, 0.866], [9.65, 10.312, 9.478], [5.951, 8.967, 3.085]], "Si": [[3.844, 0.466, 0.801], [4.848, 8.354, 2.077], [0.319, 6.242, 8.739], [0.231, 6.224, 2.915], [2.922, 2.066, 8.399], [10.05, 5.463, 5.924], [7.417, 1.472, 4.666], [6.152, 9.026, 4.694], [9.98, 4.169, 0.503], [2.041, 8.733, 2.056], [4.78, 5.307, 0.988], [2.525, 2.885, 5.527], [8.772, 0.683, 2.322], [0.063, 1.581, 9.353], [9.023, 3.723, 8.157], [0.831, 7.997, 6.28], [4.031, 2.723, 2.779], [9.615, 8.401, 3.65], [9.901, 8.871, 8.447], [6.495, 1.647, 1.449], [2.891, 5.057, 7.88], [3.553, 7.81, 4.564], [1.292, 1.583, 1.628], [0.305, 1.017, 4.38], [8.065, 0.747, 9.516], [5.526, 1.706, 9.092], [9.729, 3.019, 5.177], [6.194, 6.848, 9.156], [4.969, 7.435, 7.102], [5.133, 5.518, 3.333], [1.983, 6.004, 0.439], [7.795, 6.427, 4.364], [7.053, 4.135, 10.107], [2.333, 5.752, 5.131], [7.881, 7.485, 6.644], [5.796, 9.146, 9.67]]}}, "run_times": ["melt and quench on the learned potential PET-MAD-S 1.6 (with VASP's single points, to correct its pressure), 6 runs (98 to 102 atoms): 5,792 to 11,791 s each on 4 vCPUs (AMD EPYC).", "r²SCAN+rVV10 relaxation in VASP, 6 runs (98 to 102 atoms): 163 to 736 s each on 16 vCPUs (AMD EPYC, Intel Xeon).", "r²SCAN response to a field in VASP, 4 runs (98 to 102 atoms): 431 to 1,408 s each on 16 vCPUs (AMD EPYC, Intel Xeon).", "r²SCAN+rVV10 force constants in VASP, 4 runs (98 to 102 atoms): 517 to 703 s each on 16 vCPUs (AMD EPYC, Intel Xeon).", "r²SCAN+rVV10 elastic constants in VASP, 6 runs (98 to 102 atoms): 741 to 1,316 s each on 16 vCPUs (AMD EPYC, Intel Xeon).", "HSE06 levels in VASP, 4 runs (98 to 102 atoms): 126 to 173 s each on 16 vCPUs (AMD EPYC).", "r²SCAN optical spectrum in VASP, 4 runs (98 to 102 atoms): 423 to 564 s each on 16 vCPUs (AMD EPYC, Intel Xeon)."]}